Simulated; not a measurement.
{"formula": "Ba2ScSbO6", "space_group": "Fm-3m", "property": "point defect", "of": {"defect": "Mn on Sc's site"}, "method": {"name": "HSE06 supercell at one k-point, with the atoms held where r²SCAN left them after a search in PBEsol, and corrected for its size", "program": "VASP 6.6.1, with our DFT code for the band gap and the permittivities, and pydefect 0.10.1 for the correction", "known_error": "Twelve levels of V to Ni in five semiconductors, none an oxide or halide, lay 0.2 eV too near the valence band on average and up to 0.75."}, "notes": ["Where Mn has a partly filled d or f shell, its levels are less sure, since its structures and spins come from semilocal functionals, and a hybrid too can misplace such a shell.", "Only the nearest neighbours are listed, so longer bonds may be left out.", "The remaining notes are on the crystal's structure and ground state.", "The gap in r²SCAN is typically 20 to 30% too narrow, by our tests."], "caution": "Some of these results are doubtful; see the notes after them.", "values": {"host_band_gap_eV": 5.34, "stable_charges": [1, 0, -1, -3], "transition_levels": [{"charges": "+1/0", "above_valence_band_eV": 1.18, "below_conduction_band_eV": 4.17}, {"charges": "0/-1", "above_valence_band_eV": 1.9, "below_conduction_band_eV": 3.44}, {"charges": "-1/-3", "above_valence_band_eV": 4.63, "below_conduction_band_eV": 0.72}]}, "structure": {"cell": {"a": 8.221}, "sites": [["Ba", "8c", 0.25, 0.25, 0.25], ["Sc", "4a", 0, 0, 0], ["Sb", "4b", 0.5, 0.5, 0.5], ["O", "24e", 0.257, 0, 0]], "relaxed_in": "r²SCAN", "starting_structure": "a calculated one from the Materials Cloud three-dimensional crystals database, as copied in the data set Massive Atomic Diversity"}, "ground_state": {"method": "r²SCAN", "program": "our DFT code", "energy_above_hull_meV_per_atom": 0, "magnetic_order": "none"}, "notes_on_the_results": {"notes": ["Charges from +4 to −4 were calculated, in a supercell of 60 atoms whose images lie 10.1 Å apart. There, at one mean-value k-point, away from Γ, VASP relaxed 47 defect structures with PBEsol, and then, with r²SCAN, the best at each charge that the defect held. A relaxation stops, often at its first step in the second functional, once it is predicted to gain under 4 meV more in the first or 8 meV in the second, and that gain is counted. One that runs out of steps may have up to 50 meV left. The size correction (after Kumagai and Oba) uses a static permittivity of 20.", "VASP then ran HSE06 on eight of the defect's structures and on the perfect cell, with the atoms held. Those are the states that were stable in r²SCAN or might become so, with any other spin that lay lowest in PBEsol but that neither of the two could hold, and the hybrid hasn't tested any other charge. The valence-band top is the perfect cell's highest level, moved by r²SCAN's step from its k-point to the true top, and the gap of 5.3 eV is HSE06's by our DFT code. These values leave out spin–orbit coupling, which hardly changes the ground state's gap.", "As the Fermi level rises through the gap, the defect's charge goes from +1 to 0, then −1, then −3. (+1/0) lies 1.18 eV above the valence-band top and 4.17 eV below the conduction-band bottom. (0/−1) lies 1.90 eV above the valence-band top and 3.44 eV below the conduction-band bottom. (−1/−3) lies 4.63 eV above the valence-band top and 0.72 eV below the conduction-band bottom. It takes more than one electron at once (negative U), and there the charge −2 lies 0.44 eV higher.", "Counting from the valence-band top, the study from r²SCAN's energies, in the same gap, has (+4/+1) unsettled at 0.03 eV; (+1/0) at 1.86 eV; (0/−1) at 2.35 eV; (−1/−3) at 4.65 eV; (−3/−4) at 5.30 eV. Not all of that study's levels are settled.", "At a charge of +1, with three unpaired electrons and 94% of the atoms' spin on one Mn, it has 6 O at 1.98 to 2.01 Å, where Sc had 6 O at 2.11 Å. At a charge of 0, with four unpaired electrons and 95% of the atoms' spin on one Mn, it has 6 O at 1.98 to 2.13 Å, where Sc had 6 O at 2.11 Å. At a charge of −1, with five unpaired electrons and 94% of the atoms' spin on one Mn, it has 6 O at 2.15 Å, where Sc had 6 O at 2.11 Å. At a charge of −3, with five unpaired electrons and 94% of the atoms' spin on one Mn, it has 6 O at 1.99 to 2.17 Å, where Sc had 6 O at 2.11 Å.", "At a charge of −2, HSE06 leaves a force of 0.7 eV/Å, net of any in the perfect cell, on an atom of a localised state that misses being stable by 0.44 eV, so that state might gain up to some tenths of an eV by relaxing.", "In the study in r²SCAN, the last electron at a charge of −3 is bound hardly more deeply, if at all, than one that traps itself in the perfect crystal, which gains 0.63 eV with its self-interaction avoided. So it may belong or pass to the host, and that charge may not be stable. HSE06 often makes so wide a gap too narrow, by a few tenths of an eV or, in the widest, by over 2 eV, so levels may lie further from one edge or both than is given, and one just inside the true gap may be missed."]}, "run_times": {"this_property": ["Our DFT code, HSE06 single point (10 atoms, 4×4×4 k-mesh): 12 s on 16 vCPUs (Intel Xeon).", "Our DFT code, r²SCAN single point with band energies (10 atoms, 5×5×5 k-mesh, bands at 4 k-points): 8 s on 4 vCPUs (Intel Xeon).", "Our DFT code, r²SCAN DFPT Γ-point phonons, permittivity and Born charges with their ground state (10 atoms, 4×4×4 k-mesh, further k-points of its own for the field's response): 37 s on 4 vCPUs (AMD EPYC).", "pydefect, finite-size charge corrections, 57 runs: 2 to 4 s each on 4 vCPUs, summing to 2.5 min.", "Its runs, timed or not, include those on the perfect crystal, and the semilocal search for the defect's structures."]}}